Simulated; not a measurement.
{"formula": "Sr2SnO(PO4)2", "space_group": "C2/c", "property": "band gap under pressure", "method": {"name": "r²SCAN, from cells of slightly less and more volume with the shape and atoms relaxed, at 0 K", "program": "dft", "known_error": "In our tests of r²SCAN on nine mostly stiff crystals without moments, the gap's dE/d ln V was on average 1.0 eV from the measured one and its dE/dP 7 meV per GPa, though a soft crystal's error per GPa can be many times that."}, "notes": ["The slopes leave out spin–orbit coupling, which can change them.", "The remaining notes are on the crystal's structure and ground state.", "The gap in r²SCAN is typically 20 to 30% too narrow, by our tests."], "values": {"gap_slope_with_pressure_meV_per_GPa": 75.1, "gap_slope_with_log_volume_eV": -7.68, "least_direct_gap_slope_with_log_volume_eV": -7.78, "hydrostatic_bulk_modulus_GPa": 102}, "structure": {"cell": {"a": 7.436, "b": 16.054, "c": 6.966, "beta": 121.38}, "sites": [["Sr", "4e", 0, 0.1251, 0.25], ["Sr", "4e", 0, 0.5398, 0.25], ["Sn", "4c", 0.25, 0.25, 0], ["P", "4e", 0, 0.337, 0.25], ["P", "4e", 0, 0.926, 0.25], ["O", "4e", 0, 0.6973, 0.25], ["O", "8f", 0.1091, 0.1324, 0.9617], ["O", "8f", 0.1113, 0.3923, 0.4586], ["O", "8f", 0.1574, 0.2765, 0.2347], ["O", "8f", 0.1688, 0.0212, 0.7497]], "relaxed_in": "r²SCAN", "starting_structure": "a guess, made by putting other elements into another crystal's structure, and relaxing or resizing it with learned potentials"}, "ground_state": {"method": "r²SCAN", "program": "dft", "energy_above_hull_meV_per_atom": 0, "band_gap_eV": 4.42, "band_gap_with_spin_orbit_eV": 4.43, "magnetic_order": "none"}, "notes_on_the_results": {"notes": ["With 2% less and more volume (steps of 0.02 in ln V), and the shape and atoms relaxed, the pressure changes by +2.15 and −1.94 GPa, which is a bulk modulus of 102 GPa. Each 1% of volume changes a by 0.27%, b by 0.23% and c by 0.52%, and the angles too.", "The r²SCAN gap changes by +152 meV when squeezed and by −156 meV when stretched, so dE/d ln V is −7.68 eV and dE/dP is 75.1 meV per GPa.", "The least direct gap changes by +154 meV when squeezed and by −157 meV when stretched, so its dE/d ln V is −7.78 eV and its dE/dP is 76.1 meV per GPa."]}, "run_times": {"this_property": ["r²SCAN relaxation in a fixed cell, 7 runs (28 atoms, 120 k-points): from 22 s (2 steps) to 38 s (6 steps) on 16 vCPUs (AMD EPYC), summing to 3.3 min.", "r²SCAN single point with band energies, 3 runs (28 atoms, 36 k-points, bands at 48 k-points): 12 to 15 s each on 16 vCPUs (AMD EPYC), summing to 40 s.", "Together these used 63 vCPU-minutes."]}}